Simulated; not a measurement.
{"formula": "TlMnTc2O8", "space_group": "C2/m", "property": "magnetocrystalline anisotropy and orbital moments", "method": {"name": "r²SCAN with spin–orbit coupling, by second variation with a local stand-in for r²SCAN's exchange–correlation kernel in the spins' response", "program": "dft", "known_error": "On 20 ferromagnetic metals in our tests, given their measured structures and orders, it had the measured easy direction for 15 and the anisotropy constant within a factor of two for 10, but another order can reverse its sign."}, "notes": ["The finest k-mesh has 1,568 points, with 119 empty bands and a smearing of 0.1 eV.", "The remaining notes are on the crystal's structure and ground state.", "Without a U, r²SCAN can turn an insulating oxide or halide with moments into a metal.", "r²SCAN can give a metal moments that are too large, or that the real one lacks, and can choose the wrong order."], "structure": {"cell": {"a": 8.932, "b": 5.858, "c": 7.899, "beta": 95.48}, "sites": [["Tl", "2a", 0, 0, 0], ["Mn", "2c", 0, 0, 0.5], ["Tc", "4i", 0.3769, 0, 0.7127], ["O", "4i", 0.2259, 0, 0.5559], ["O", "4i", 0.3129, 0, 0.9112], ["O", "8j", 0.0163, 0.2526, 0.313]], "relaxed_in": "r²SCAN", "starting_structure": "a calculated one from the Alexandria database"}, "values": {"anisotropy_constant_MJ_per_m3": null}, "ground_state": {"method": "r²SCAN", "program": "dft", "energy_above_hull_meV_per_atom": 102, "magnetic_order": "ferromagnetic"}, "notes_on_the_results": {"notes": ["None of the figures below is given as a value, since it is an oxide or a halide that comes out as a metal, which is often false and then spoils the anisotropy.", "Spin–orbit coupling is added to the collinear state by second variation. In r²SCAN the spin moments within atomic spheres are Mn 3.84, Tc −0.11 μB. The net spin moment gives μ₀M = 0.23 T.", "The easiest direction comes out as [−0.48 0 1]. Spins along [1 0 0.69] cost 0.185 meV per magnetic atom more, and along b, the hardest, 0.509. The barrier between the first two is K = 0.144 MJ/m³, to within about 0.042 from the k-points and their smearing.", "Orbital moments within atomic spheres, in second variation, with the spins along [−0.48 0 1] and then along [1 0 0.69], and positive where parallel to the atom's spin: Mn 0.009 and 0.002; Tc −0.016 and −0.015 μB.", "The remaining notes are on the crystal's structure and ground state.", "The ground state's Fermi level lies about 0.3 eV above a gap of about 0.6 eV, with 1 electron between them for every 12 atoms."]}, "run_times": {"this_property": ["r²SCAN single point with force-theorem magnetic anisotropy, 2 runs (12 atoms, 196 k-points, spin-polarised): 54 s and 3.6 min (1,568-point k-mesh for the non-self-consistent bands) on 16 vCPUs (Intel Xeon).", "pymatgen, Ewald sums of magnetic dipoles: 2 s on 4 vCPUs (AMD EPYC).", "Together these used 72 vCPU-minutes."]}}